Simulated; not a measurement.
{"formula": "BaCaTaN3", "space_group": "Cmcm", "property": "elastic stiffness", "method": {"name": "r²SCAN, from the stresses under small strains with the atoms relaxed, at 0 K", "program": "dft", "known_error": "In our tests of r²SCAN on semiconductors and insulators without moments, the bulk modulus was typically 6% from the measured one (167 crystals), and the shear modulus 4%, mostly too high (57)."}, "notes": ["The values leave out spin–orbit coupling.", "The remaining notes are on the crystal's structure and ground state.", "The gap in r²SCAN is typically 20 to 30% too narrow, by our tests."], "caution": "Some of these results are doubtful; see the notes after them.", "structure": {"cell": {"a": 6.022, "b": 11.388, "c": 5.809}, "sites": [["Ba", "4c", 0, 0.2468, 0.25], ["Ca", "4c", 0, 0.9299, 0.25], ["Ta", "4c", 0, 0.5544, 0.25], ["N", "4c", 0, 0.7222, 0.25], ["N", "8e", 0.2766, 0, 0]], "relaxed_in": "r²SCAN", "starting_structure": "a calculated one from the Alexandria database"}, "values": {"bulk_modulus_GPa": null, "shear_modulus_GPa": null, "young_modulus_GPa": null, "poisson_ratio": null, "elastically_stable": null, "elastic_constants_GPa": null, "density_g_per_cm3": 6.68}, "ground_state": {"method": "r²SCAN", "program": "dft", "energy_above_hull_meV_per_atom": 8, "magnetic_order": "none"}, "notes_on_the_results": {"notes": ["A strain of about 1% moves atoms by up to 0.36 Å, and that cell ends about 8 meV per atom below the relaxed crystal. So the crystal is unstable, or only a small barrier keeps it from a lower structure, and there are no reliable elastic constants. Atoms of the site N1, counting that element's sites in the structure's order, move furthest, one of them roughly along a, under the strain ε₃ = −1%, ε₆ = +1.5% (x along a and y in the plane of a and b).", "A linear fit to the stresses all the same gives, in GPa, C₁₁ = 245, C₁₂ = 64.1, C₁₃ = 31.0, C₂₂ = 170, C₂₃ = 63.0, C₃₃ = 276, C₄₄ = 43.0, C₅₅ = −28.8, C₆₆ = −42.2 (atoms relaxed under strains of about 1%, x along a and y in the plane of a and b). By those the crystal would be mechanically unstable, but such a fit can't show that it is. These numbers may be far off, and don't count as results.", "That fit includes the lower structure's stress, so its numbers aren't this crystal's."]}, "run_times": {"this_property": ["r²SCAN relaxation in a fixed cell for the elastic constants, 6 runs (12 atoms, 96 k-points): from 9 s (5 steps) to 19 s (8 steps) on 16 vCPUs (AMD EPYC), summing to 81 s."]}}